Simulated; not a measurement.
{"formula": "TlBeMnS3", "space_group": "Cmcm", "property": "magnetic ground state among collinear orders", "method": {"name": "r²SCAN", "program": "dft", "known_error": "On insulators without a U in our tests, it told rightly whether a magnet has a net moment or is an antiferromagnet in 124 of 135, missed measured ordered moments by 0.4 μB on average, and gave an order to 9 of 22 that really have none. Its competing phases and elements may have used any of our builds. Put on one zero, their energies agreed within 0.13 meV per atom in nine of ten, but about one magnetic run in fifty ended in another state."}, "notes": ["The moments are spins alone, and a site's is that within a sphere whose radius is about 0.4 of its atom's shortest bond.", "The values with spin–orbit coupling rest on a further run, with no atom moved and the spins started along c. All the others leave it out."], "caution": "Some of these results are doubtful; see the notes after them.", "values": {"magnetic_order": "antiferromagnetic", "kind_of_order_is_decided_in_this_method": true, "net_moment_μB_per_formula_unit": 0.0, "site_moments_μB": {"Mn": [3.64, -3.64]}, "with_spin_orbit": {"sizes_of_spin_moments_μB": {"Mn": 3.64}}, "without_it_on_the_same_k_points": {"sizes_of_spin_moments_μB": {"Mn": 3.64}}, "list_of_orders": [{"order": "parallel spins", "energy_meV_per_magnetic_atom": 0}, {"order": "spins opposed in none of the Mn–Mn pairs at 3.53 Å, none at 4.82 Å and all at 7.29 Å", "energy_meV_per_magnetic_atom": 17.6}, {"order": "spins opposed in all of the Mn–Mn pairs at 3.53 Å, none at 4.82 Å and half at 7.29 Å", "energy_meV_per_magnetic_atom": 24}, {"order": "spins opposed in half of the Mn–Mn pairs at 3.53 Å, none at 4.82 Å and 1/4 at 7.29 Å", "energy_meV_per_magnetic_atom": 31}, {"order": "the ground state's order (spins opposed in all of the Mn–Mn pairs at 3.53 Å, all at 4.82 Å and half at 7.29 Å)", "energy_meV_per_magnetic_atom": 69}]}, "structure": {"cell": {"a": 3.489, "b": 14.063, "c": 10.013}, "sites": [["Tl", "4c", 0, 0.2577, 0.25], ["Be", "4c", 0, 0.5251, 0.25], ["Mn", "4a", 0, 0, 0], ["S", "4c", 0, 0.9397, 0.25], ["S", "8f", 0, 0.3952, 0.5695]], "relaxed_in": "r²SCAN", "starting_structure": "a calculated one from the Open Quantum Materials Database"}, "ground_state": {"method": "r²SCAN", "program": "dft", "energy_above_hull_meV_per_atom": 28}, "notes_on_the_results": {"notes": ["By their coarse meshes of k-points, the list's energies can be several meV off.", "Spins are opposed in all of the Mn–Mn pairs at 3.49 Å and in all at 5.01 Å. The spins form alternating (112) layers, 2.8 Å apart. The pairs that S bridges at over 140° are Mn–S–Mn at 5.01 Å (143°), all opposed.", "This is the lowest state found from 11 collinear starts. The list's distances and energies, per Mn, are from rougher runs with fewer k-points, on the structure relaxed from parallel spins. With the two compared states relaxed and with the full k-points, this state lies 10.1 meV per Mn below parallel spins. The list leaves out further states, from +55 up.", "This order ends lower than in the list, after a relaxation that strains the crystal by up to 3.7% and shifts atoms by up to 0.15 Å.", "Without a U, the gap in r²SCAN of a compound with moments on an open d shell can be several times too narrow."]}}